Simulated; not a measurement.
{"subject": "A step of wet etching: the Si–O bond of SiF₃–OSi(CH₃)₃, attacked in water by OH⁻, with 3 further water molecules", "context": "The cluster is a free molecule that stands for one site of a silylated oxide or low-k film, with no lattice to hold it. The etchant is met in TMAH, KOH and ammonia baths. Clusters and etchants are crossed systematically, so this needn't be a workable etch, and one step's rate isn't a film's etch rate.", "cluster_smiles": "C[Si](C)(C)[O:2][Si:1](F)(F)F", "etchant_smiles": "[OH-:3]", "numbered_atoms": "1 is the centre, 2 leaves it, and 3 or an atom like it attacks. Protons on N, O, S and halogens are free to move, so the names are of the starting forms.", "total_charge": -1, "method": {"search": "A learned potential (OrbMol-v2), with a correction for the solvent that we fitted to DFT, searched at random for the complexes, intermediates and saddles, with protons passing directly or by way of the other molecules. It kept only paths on which the named etchant breaks the named bond, though a water may bind the centre too, and which leave the cluster's other bonds whole. So an attack by another of the molecules, on another bond or on a capping group may be faster. Most of that search ran on a quicker network that we taught to copy the potential, which then refined the lowest. All structures are closed shells, so no path by way of radicals, or of the solid's own electrons and holes, was searched.", "structures_and_vibrations": "B3LYP-D4 in PySCF, in a C-PCM continuum of water with SMD's radii (but at least 2 Å for metals), then converged the lowest candidates, followed each saddle downhill to both its ends by relaxations in short steps, and gave the vibrations, by differences of its forces. Its basis is def2-SVP on H to F, and def2-TZVP on heavier atoms without the main groups' f functions, with diffuse functions on N, chalcogens and halogens. Every structure, vibration and energy here is from DFT or beyond. ", "energies": "Final energies are single points by PySCF, in the def2-TZVPD basis with density fitting, in SMD's continuum of water at 25 °C, with SMD18's radii for Br and I and at least 2 Å for each metal. Elements past Kr have def2's scalar-relativistic core potentials, and there is no other relativity, no spin–orbit coupling and no counterpoise correction. The second continuum is C-PCM, with 1.2 times the van der Waals radii (1.32 Å for H, and at least 2.4 Å for metals) and no surface tensions. The values in a vacuum are on the same structures. There most ions with two or more negative charges don't bind their last electrons, which only the basis holds in. CCSD(T) is a composite estimate of its basis limit in a vacuum, with ωB97M-V's solvation energy added: Hartree–Fock in quadruple zeta, MP2's correlation extrapolated from triple and quadruple zeta (both by PySCF), and Psi4's DLPNO-CCSD(T) less its local MP2 in triple zeta, with its normal cut-offs, but for a tight one on pairs and looser ones on triples. The bases are jun-cc-pV(n+d)Z for H, B to F and Al to Cl, cc-pwCVnZ for the d block, and aug-cc-pwCVnZ less its highest diffuse shell for the heavier p block, with core potentials from Cu on. The d block's outer cores and the heavier p block's d shells are correlated, and other cores are frozen. On 14 small reactions of ours, the local approximation was 0.014 eV (0.6% of their mean size) from canonical CCSD(T) on average, and at most 0.04 eV (3%), and bound every complex a little too weakly.", "charges_and_bond_orders": "Charges, Wiberg's bond orders (both in intrinsic atomic orbitals) and frontier levels are ωB97M-V's in SMD. Atoms are numbered by their lines in that point's own structure, and angles are in degrees.", "free_energies": "A free energy adds to each method's energy the zero-point and thermal terms of a rigid rotor and harmonic oscillator, with Grimme's free-rotor entropy for soft modes, at 1 mol/L. Each state is the lowest arrangement that was found for it, with no symmetry number or entropy of conformers, so values are for one bond. Changes of conformer and of hydrogen bonds, the moves of protons away from an intermediate's centre or within the reactants' and products' complexes, and a metal's uptake of water are all taken to be fast.", "barriers_and_rates": "The barrier is the largest rise in free energy along the path, from the separate reactants, their complex, or any intermediate that is reached before that rise's top. B3LYP-D4, with estimated thermal terms, judges which minima off the path are so reached. But where such a minimum seemed deep enough to raise the barrier, and its way in lay within about 30 kJ/mol of that top, ωB97M-V at 25 °C settles it for all methods. Every method's barrier is along the path that is lowest by ωB97M-V, which needn't be its own lowest. Rates are Eyring's, with no tunnelling or recrossing. The continuum is that of pure water at 25 °C at every temperature, which is a rough stand-in for a hot or concentrated bath, and its own entropy is counted in the energy. Bringing molecules together costs a gas's entropy here, so a barrier from the separate reactants probably grows too fast with temperature, by roughly 15 kJ/mol in 100 K, and these rates give no reliable activation energy."}, "known_errors": "These calculations missed their check against measurements, in every method. On 31 measured rates of molecules in water, ωB97M-V's barriers are 13 kJ/mol (17%) off on average, which is over a hundredfold in rate. It orders 49 of 53 clearly different pairs of molecules' rates rightly, but its differences are about as far off as the measured ones are large. Against 19 etch rates of Si, Ge and their compounds, each taken as one site's barrier, it's 27 kJ/mol (30%) off, and orders only 16 of 21 clear pairs rightly, so it doesn't predict selectivities. Its 22 activation energies are 30 kJ/mol (51%) too low on average. No molecule tested an oxidation, fluoride's attack on Si, or any bond of Si or Ge but Si–O, and nothing tested HfO₂, ZrO₂, a low-k film or any III–V compound but AlN. For Si–O bonds, ωB97M-V's barriers are 13 kJ/mol (19%) too high on average for four methylsiloxanes with H₃O⁺ and OH⁻, but 30 (30%) too low against six etch rates of silica. Water's own path also runs in such a bath, so a barrier above water's doesn't mean that this etchant slows the step. In our own tests, three new searches in place of the one, with an earlier and less thorough way of following them up, moved 102 barriers by 4 kJ/mol (6%) on average, 13 of them by over 10, and by at most 26. Converging and vibrating the structures again in a triple-zeta basis on every atom moved 21 smaller cases' barriers by 1.2 kJ/mol (1.4%) on average, and by at most 4. The forces leave out the grid's response. Adding it, on a finer grid, moved 34 structures' free energies by 0.3 kJ/mol on average (0.4% of a typical barrier), and by at most 3.", "separate_reactants": {"about": "The zero of every level is the cluster alone at 1 mol/L, and the etchant together with its waters at 1 mol/L, each in the continuum.", "cluster": {"centre": "Si6", "centre's_charge": 2.14, "centre's_neighbours": [{"atoms": "Si6–O5", "group": "O(Si), which leaves", "length_ang": 1.567, "bond_order": 0.84, "charge": -1.01, "hydrogen_bonds_accepted": 0}, {"atoms": "Si6–F7", "group": "F", "length_ang": 1.59, "bond_order": 0.65, "charge": -0.57, "hydrogen_bonds_accepted": 0, "angle_from_the_leaving_atom": 113}, {"atoms": "Si6–F8", "group": "F", "length_ang": 1.588, "bond_order": 0.66, "charge": -0.57, "hydrogen_bonds_accepted": 0, "angle_from_the_leaving_atom": 112}, {"atoms": "Si6–F9", "group": "F", "length_ang": 1.59, "bond_order": 0.65, "charge": -0.57, "hydrogen_bonds_accepted": 0, "angle_from_the_leaving_atom": 113}], "highest_filled_eV": -10.622, "lowest_empty_eV": 0.702}, "etchant_with_its_waters": {"molecules": "OH⁻ + 3 H₂O", "highest_filled_eV": -9.85}}, "mechanism": "associative: the centre takes a new group, and the bond breaks afterwards", "lowest_path_found": [{"point": "the reactants' complex", "molecules": "Si₂C₃H₉OF₃ + OH⁻ + 3 H₂O", "free_energy_at_25_C_kJ_per_mol": {"ωB97M-V": 34.4, "PBE0-D3(BJ)": 35.7, "r²SCAN-D4": 31.1, "LC-ωPBE-D3(BJ)": 36.7, "ωB97M-V in C-PCM": 43.9}, "energy_without_thermal_terms_by_ωB97M-V_kJ_per_mol": -24.4, "centre": "Si6", "centre's_charge": 2.12, "centre's_neighbours": [{"atoms": "Si6–O5", "group": "O(Si), which leaves", "length_ang": 1.574, "bond_order": 0.83, "charge": -1.0, "hydrogen_bonds_accepted": 0}, {"atoms": "Si6–F7", "group": "F", "length_ang": 1.588, "bond_order": 0.65, "charge": -0.56, "hydrogen_bonds_accepted": 0, "angle_from_the_leaving_atom": 113}, {"atoms": "Si6–F8", "group": "F", "length_ang": 1.585, "bond_order": 0.66, "charge": -0.56, "hydrogen_bonds_accepted": 0, "angle_from_the_leaving_atom": 112}, {"atoms": "Si6–F9", "group": "F", "length_ang": 1.591, "bond_order": 0.66, "charge": -0.57, "hydrogen_bonds_accepted": 0, "angle_from_the_leaving_atom": 113}], "imaginary_modes_counted_as_real_per_cm": ["71i"]}, {"point": "held point 1", "what": "No lower saddle was found for this part, in which Si6–O12 forms and H28 moves from O12 to O13. In its place this is the structure relaxed with Si6–O12 held apart, from which DFT falls to the bonded side when it's let go.", "force_left_on_that_bond_eV_per_ang": 0.03, "free_energy_at_25_C_kJ_per_mol": {"ωB97M-V": 34.9, "PBE0-D3(BJ)": 37.2, "r²SCAN-D4": 32.2, "LC-ωPBE-D3(BJ)": 37.9, "ωB97M-V in C-PCM": 44.3}, "energy_without_thermal_terms_by_ωB97M-V_kJ_per_mol": -27.2, "centre": "Si6", "centre's_charge": 2.12, "centre's_neighbours": [{"atoms": "Si6–O5", "group": "O(Si), which leaves", "length_ang": 1.574, "bond_order": 0.83, "charge": -1.0, "hydrogen_bonds_accepted": 0}, {"atoms": "Si6–F7", "group": "F", "length_ang": 1.585, "bond_order": 0.66, "charge": -0.57, "hydrogen_bonds_accepted": 0, "angle_from_the_leaving_atom": 113}, {"atoms": "Si6–F8", "group": "F", "length_ang": 1.588, "bond_order": 0.65, "charge": -0.57, "hydrogen_bonds_accepted": 0, "angle_from_the_leaving_atom": 114}, {"atoms": "Si6–F9", "group": "F", "length_ang": 1.593, "bond_order": 0.65, "charge": -0.57, "hydrogen_bonds_accepted": 0, "angle_from_the_leaving_atom": 111}, {"atoms": "Si6–O12", "group": "OH₂", "length_ang": 3.369, "bond_order": 0, "charge": -0.87, "hydrogen_bonds_accepted": 0, "angle_from_the_leaving_atom": 76}], "other_imaginary_modes_counted_as_real_per_cm": ["25i"]}, {"point": "intermediate 1", "what": "an adduct", "molecules": "Si₂C₃H₁₀O₂F₃⁻ + 3 H₂O", "free_energy_at_25_C_kJ_per_mol": {"ωB97M-V": -65.2, "PBE0-D3(BJ)": -54.9, "r²SCAN-D4": -58.9, "LC-ωPBE-D3(BJ)": -60.8, "ωB97M-V in C-PCM": -62.6}, "energy_without_thermal_terms_by_ωB97M-V_kJ_per_mol": -145.8, "centre": "Si6", "centre's_charge": 1.99, "centre's_neighbours": [{"atoms": "Si6–O5", "group": "O(Si), which leaves", "length_ang": 1.64, "bond_order": 0.71, "charge": -1.01, "hydrogen_bonds_accepted": 0}, {"atoms": "Si6–F7", "group": "F", "length_ang": 1.727, "bond_order": 0.47, "charge": -0.62, "hydrogen_bonds_accepted": 1, "angle_from_the_leaving_atom": 91}, {"atoms": "Si6–F8", "group": "F", "length_ang": 1.645, "bond_order": 0.59, "charge": -0.61, "hydrogen_bonds_accepted": 0, "angle_from_the_leaving_atom": 117}, {"atoms": "Si6–F9", "group": "F", "length_ang": 1.716, "bond_order": 0.5, "charge": -0.65, "hydrogen_bonds_accepted": 0, "angle_from_the_leaving_atom": 94}, {"atoms": "Si6–O12", "group": "OH", "length_ang": 1.678, "bond_order": 0.69, "charge": -0.89, "hydrogen_bonds_accepted": 1, "angle_from_the_leaving_atom": 122}]}, {"point": "saddle 1", "what": "Between the two ends of its descents, Si6–O11 forms.", "unstable_mode_per_cm": "62i", "that_mode_mostly_changes": ["Si6–O11"], "free_energy_at_25_C_kJ_per_mol": {"ωB97M-V": -30.4, "PBE0-D3(BJ)": -13.4, "r²SCAN-D4": -23.2, "LC-ωPBE-D3(BJ)": -21.8, "ωB97M-V in C-PCM": -26.1}, "energy_without_thermal_terms_by_ωB97M-V_kJ_per_mol": -111.8, "centre": "Si6", "centre's_charge": 1.97, "centre's_neighbours": [{"atoms": "Si6–O5", "group": "O(Si), which leaves", "length_ang": 1.712, "bond_order": 0.61, "charge": -1.0, "hydrogen_bonds_accepted": 1}, {"atoms": "Si6–F7", "group": "F", "length_ang": 1.684, "bond_order": 0.53, "charge": -0.62, "hydrogen_bonds_accepted": 0, "angle_from_the_leaving_atom": 90}, {"atoms": "Si6–F8", "group": "F", "length_ang": 1.69, "bond_order": 0.54, "charge": -0.64, "hydrogen_bonds_accepted": 0, "angle_from_the_leaving_atom": 164}, {"atoms": "Si6–F9", "group": "F", "length_ang": 1.676, "bond_order": 0.54, "charge": -0.63, "hydrogen_bonds_accepted": 0, "angle_from_the_leaving_atom": 88}, {"atoms": "Si6–O11", "group": "OH₂", "length_ang": 2.824, "bond_order": 0.08, "charge": -0.8, "hydrogen_bonds_accepted": 0, "angle_from_the_leaving_atom": 83}, {"atoms": "Si6–O13", "group": "OH", "length_ang": 1.676, "bond_order": 0.68, "charge": -0.94, "hydrogen_bonds_accepted": 0, "angle_from_the_leaving_atom": 101}]}, {"point": "intermediate 2", "what": "an adduct", "molecules": "Si₂C₃H₁₂O₃F₃⁻ + 2 H₂O", "free_energy_at_25_C_kJ_per_mol": {"ωB97M-V": -31.9, "PBE0-D3(BJ)": -14.8, "r²SCAN-D4": -25.7, "LC-ωPBE-D3(BJ)": -25.0, "ωB97M-V in C-PCM": -32.9}, "energy_without_thermal_terms_by_ωB97M-V_kJ_per_mol": -118.9, "centre": "Si6", "centre's_charge": 1.93, "centre's_neighbours": [{"atoms": "Si6–O5", "group": "O(Si), which leaves", "length_ang": 1.699, "bond_order": 0.61, "charge": -1.03, "hydrogen_bonds_accepted": 0}, {"atoms": "Si6–F7", "group": "F", "length_ang": 1.711, "bond_order": 0.5, "charge": -0.64, "hydrogen_bonds_accepted": 0, "angle_from_the_leaving_atom": 93}, {"atoms": "Si6–F8", "group": "F", "length_ang": 1.719, "bond_order": 0.5, "charge": -0.66, "hydrogen_bonds_accepted": 0, "angle_from_the_leaving_atom": 173}, {"atoms": "Si6–F9", "group": "F", "length_ang": 1.692, "bond_order": 0.52, "charge": -0.65, "hydrogen_bonds_accepted": 0, "angle_from_the_leaving_atom": 96}, {"atoms": "Si6–O11", "group": "OH", "length_ang": 1.742, "bond_order": 0.58, "charge": -0.9, "hydrogen_bonds_accepted": 1, "angle_from_the_leaving_atom": 90}, {"atoms": "Si6–O13", "group": "OH₂", "length_ang": 2.045, "bond_order": 0.3, "charge": -0.71, "hydrogen_bonds_accepted": 0, "angle_from_the_leaving_atom": 89}]}, {"point": "saddle 2", "what": "Between the two ends of its descents, H23 moves from O13 to O10 and H27 moves from O10 to O5.", "unstable_mode_per_cm": "362i", "that_mode_mostly_changes": ["O5–H27", "O10–H27", "O13–H23"], "free_energy_at_25_C_kJ_per_mol": {"ωB97M-V": 9.4, "PBE0-D3(BJ)": 18.5, "r²SCAN-D4": 2.8, "LC-ωPBE-D3(BJ)": 11.1, "ωB97M-V in C-PCM": 7.6}, "energy_without_thermal_terms_by_ωB97M-V_kJ_per_mol": -75.9, "centre": "Si6", "centre's_charge": 1.92, "centre's_neighbours": [{"atoms": "Si6–O5", "group": "O(Si), which leaves", "length_ang": 1.805, "bond_order": 0.48, "charge": -0.94, "hydrogen_bonds_accepted": 1}, {"atoms": "Si6–F7", "group": "F", "length_ang": 1.724, "bond_order": 0.49, "charge": -0.66, "hydrogen_bonds_accepted": 0, "angle_from_the_leaving_atom": 179}, {"atoms": "Si6–F8", "group": "F", "length_ang": 1.722, "bond_order": 0.49, "charge": -0.66, "hydrogen_bonds_accepted": 0, "angle_from_the_leaving_atom": 91}, {"atoms": "Si6–F9", "group": "F", "length_ang": 1.713, "bond_order": 0.49, "charge": -0.65, "hydrogen_bonds_accepted": 0, "angle_from_the_leaving_atom": 90}, {"atoms": "Si6–O11", "group": "OH", "length_ang": 1.766, "bond_order": 0.55, "charge": -0.9, "hydrogen_bonds_accepted": 1, "angle_from_the_leaving_atom": 89}, {"atoms": "Si6–O13", "group": "OH", "length_ang": 1.814, "bond_order": 0.51, "charge": -0.88, "hydrogen_bonds_accepted": 1, "angle_from_the_leaving_atom": 91}], "other_changing_bonds": [{"atoms": "O5–H27", "length_ang": 1.345, "bond_order": 0.29}, {"atoms": "O10–H23", "length_ang": 1.053, "bond_order": 0.61}, {"atoms": "O10–H27", "length_ang": 1.109, "bond_order": 0.53}, {"atoms": "O13–H23", "length_ang": 1.477, "bond_order": 0.23}]}, {"point": "intermediate 3", "what": "an adduct", "molecules": "Si₂C₃H₁₂O₃F₃⁻ + 2 H₂O", "free_energy_at_25_C_kJ_per_mol": {"ωB97M-V": -19.0, "PBE0-D3(BJ)": -2.0, "r²SCAN-D4": -12.1, "LC-ωPBE-D3(BJ)": -12.6, "ωB97M-V in C-PCM": -17.4}, "energy_without_thermal_terms_by_ωB97M-V_kJ_per_mol": -105.9, "centre": "Si6", "centre's_charge": 1.94, "centre's_neighbours": [{"atoms": "Si6–O5", "group": "OH(Si), which leaves", "length_ang": 2.001, "bond_order": 0.32, "charge": -0.82, "hydrogen_bonds_accepted": 0}, {"atoms": "Si6–F7", "group": "F", "length_ang": 1.703, "bond_order": 0.51, "charge": -0.65, "hydrogen_bonds_accepted": 0, "angle_from_the_leaving_atom": 174}, {"atoms": "Si6–F8", "group": "F", "length_ang": 1.698, "bond_order": 0.51, "charge": -0.65, "hydrogen_bonds_accepted": 0, "angle_from_the_leaving_atom": 84}, {"atoms": "Si6–F9", "group": "F", "length_ang": 1.714, "bond_order": 0.5, "charge": -0.65, "hydrogen_bonds_accepted": 0, "angle_from_the_leaving_atom": 86}, {"atoms": "Si6–O11", "group": "OH", "length_ang": 1.726, "bond_order": 0.6, "charge": -0.95, "hydrogen_bonds_accepted": 0, "angle_from_the_leaving_atom": 89}, {"atoms": "Si6–O13", "group": "OH", "length_ang": 1.749, "bond_order": 0.56, "charge": -0.9, "hydrogen_bonds_accepted": 1, "angle_from_the_leaving_atom": 89}]}, {"point": "saddle 3", "what": "Between the two ends of its descents, Si6–O5 breaks.", "unstable_mode_per_cm": "33i", "that_mode_mostly_changes": ["O5–Si6"], "free_energy_at_25_C_kJ_per_mol": {"ωB97M-V": -19.4, "PBE0-D3(BJ)": -2.9, "r²SCAN-D4": -13.0, "LC-ωPBE-D3(BJ)": -10.1, "ωB97M-V in C-PCM": -18.2}, "energy_without_thermal_terms_by_ωB97M-V_kJ_per_mol": -101.5, "note": "By ωB97M-V, with the thermal terms, it lies under a neighbouring minimum, and so is no barrier from that side.", "centre": "Si6", "centre's_charge": 1.97, "centre's_neighbours": [{"atoms": "Si6–O5", "group": "OH(Si), which leaves", "length_ang": 2.618, "bond_order": 0.11, "charge": -0.87, "hydrogen_bonds_accepted": 0}, {"atoms": "Si6–F7", "group": "F", "length_ang": 1.687, "bond_order": 0.54, "charge": -0.64, "hydrogen_bonds_accepted": 0, "angle_from_the_leaving_atom": 79}, {"atoms": "Si6–F8", "group": "F", "length_ang": 1.687, "bond_order": 0.52, "charge": -0.63, "hydrogen_bonds_accepted": 0, "angle_from_the_leaving_atom": 79}, {"atoms": "Si6–F9", "group": "F", "length_ang": 1.679, "bond_order": 0.53, "charge": -0.64, "hydrogen_bonds_accepted": 0, "angle_from_the_leaving_atom": 78}, {"atoms": "Si6–O11", "group": "OH", "length_ang": 1.716, "bond_order": 0.62, "charge": -0.88, "hydrogen_bonds_accepted": 1, "angle_from_the_leaving_atom": 84}, {"atoms": "Si6–O13", "group": "OH", "length_ang": 1.684, "bond_order": 0.67, "charge": -0.95, "hydrogen_bonds_accepted": 0, "angle_from_the_leaving_atom": 177}], "other_imaginary_modes_counted_as_real_per_cm": ["20i"]}, {"point": "the products' complex", "molecules": "SiH₂O₂F₃⁻ + SiC₃H₁₀O + 2 H₂O", "free_energy_at_25_C_kJ_per_mol": {"ωB97M-V": -55.6, "PBE0-D3(BJ)": -46.8, "r²SCAN-D4": -52.0, "LC-ωPBE-D3(BJ)": -50.8, "ωB97M-V in C-PCM": -57.9}, "energy_without_thermal_terms_by_ωB97M-V_kJ_per_mol": -136.2, "centre": "Si6", "centre's_charge": 1.99, "centre's_neighbours": [{"atoms": "Si6–O5", "group": "OH(Si), which leaves", "length_ang": 4.297, "bond_order": 0, "charge": -0.89, "hydrogen_bonds_accepted": 1}, {"atoms": "Si6–F7", "group": "F", "length_ang": 1.713, "bond_order": 0.49, "charge": -0.66, "hydrogen_bonds_accepted": 0}, {"atoms": "Si6–F8", "group": "F", "length_ang": 1.649, "bond_order": 0.58, "charge": -0.61, "hydrogen_bonds_accepted": 0}, {"atoms": "Si6–F9", "group": "F", "length_ang": 1.707, "bond_order": 0.49, "charge": -0.66, "hydrogen_bonds_accepted": 0}, {"atoms": "Si6–O10", "group": "OH", "length_ang": 1.657, "bond_order": 0.73, "charge": -0.94, "hydrogen_bonds_accepted": 0}, {"atoms": "Si6–O13", "group": "OH", "length_ang": 1.684, "bond_order": 0.67, "charge": -0.89, "hydrogen_bonds_accepted": 1}]}], "barrier": {"at_25_C_kJ_per_mol": {"ωB97M-V": 74.6, "PBE0-D3(BJ)": 73.3, "r²SCAN-D4": 61.7, "LC-ωPBE-D3(BJ)": 71.9, "ωB97M-V in C-PCM": 70.3}, "range_over_the_methods_kJ_per_mol": 12.9, "that_range_as_percent_of_ωB97M-V's_barrier": 17, "by_ωB97M-V_it_runs": "from intermediate 1 to saddle 2", "its_parts_by_ωB97M-V_kJ_per_mol": {"energy_in_a_vacuum": 85.6, "the_continuum": -15.7, "zero_point_energy": -5.5, "thermal_enthalpy": -7.9, "minus_T_times_entropy": 18.1}, "the_same_rise_by_the_structures'_B3LYP-D4_kJ_per_mol": 70.5}, "rates": [{"celsius": 25, "barrier_by_ωB97M-V_kJ_per_mol": 74.6, "log10_of_the_rate_per_second_with_1_mol_per_L_of_etchant": {"ωB97M-V": -0.3, "PBE0-D3(BJ)": -0.1, "r²SCAN-D4": 2.0, "LC-ωPBE-D3(BJ)": 0.2, "ωB97M-V in C-PCM": 0.5}}, {"celsius": 80, "barrier_by_ωB97M-V_kJ_per_mol": 77.3, "log10_of_the_rate_per_second_with_1_mol_per_L_of_etchant": {"ωB97M-V": 1.4, "PBE0-D3(BJ)": 1.6, "r²SCAN-D4": 3.3, "LC-ωPBE-D3(BJ)": 1.8, "ωB97M-V in C-PCM": 2.1}}], "net_reaction": {"about": "That bond's reaction with the neutral reagent, between separate molecules in the continuum with no explicit water, each at 1 mol/L but for water, which is pure. Against eight measured equilibria, ωB97M-V's net reactions are 28 kJ/mol (109%) too favourable for the four in which HF replaces a borate's OH, and 6 (47%) off on average for the rest.", "smiles": "C[Si](C)(C)O[Si](F)(F)F + O >> C[Si](C)(C)O + O[Si](F)(F)F", "free_energy_at_25_C_kJ_per_mol": {"ωB97M-V": 12.1, "PBE0-D3(BJ)": 13.1, "r²SCAN-D4": 11.1, "LC-ωPBE-D3(BJ)": 15.2, "CCSD(T)": 12.7, "ωB97M-V in C-PCM": 12.1}, "energy_without_thermal_terms_by_ωB97M-V_kJ_per_mol": 30.1}, "other_saddles_or_held_points": {"about": "These are the structures' own B3LYP-D4 energies, with no thermal terms, above the reactants' complex. None is on the paths above.", "list": [{"between": ["intermediate 1", "an adduct"], "is_a_saddle": true, "energy_kJ_per_mol": -25.4, "changing_bonds_ang": ["O–H 1.33", "O–H 1.05", "O–H 1.46", "O–H 1.12"]}, {"between": ["the products' complex", "intermediate 2"], "is_a_saddle": true, "energy_kJ_per_mol": -21.9, "changing_bonds_ang": ["O–Si 1.90", "O–H 1.28", "O–H 1.11", "O–H 1.15", "O–H 1.34"]}, {"between": ["intermediate 3", "intermediate 1"], "is_a_saddle": true, "energy_kJ_per_mol": -21.9, "changing_bonds_ang": ["O–H 1.32", "Si–O 1.86", "O–H 1.36", "O–H 1.10", "O–H 1.13"]}, {"between": ["the reactants' complex", "an adduct"], "is_a_saddle": true, "energy_kJ_per_mol": 2.5, "changing_bonds_ang": ["Si–O 3.17"]}]}, "starts_in_the_search": 8470, "series": ["SiF₃ bound to another Si through O, in which what changes is the group that leaves", "SiF₃–OSi(CH₃)₃ with each etchant"], "structures_ang": {"the separate cluster": ["C 1.600 0.469 -0.942", "Si 0.142 -0.435 -0.227", "C 0.610 -1.481 1.236", "C -0.806 -1.387 -1.507", "O -0.926 0.749 0.353", "Si -1.264 2.105 1.062", "F -1.073 2.047 2.640", "F -2.774 2.532 0.816", "F -0.369 3.318 0.557", "H 1.290 1.130 -1.768", "H 2.099 1.084 -0.174", "H 2.338 -0.249 -1.336", "H 1.304 -2.281 0.927", "H -0.279 -1.954 1.684", "H 1.109 -0.876 2.010", "H -1.126 -0.730 -2.333", "H -1.702 -1.856 -1.069", "H -0.175 -2.185 -1.931"], "the reactants' complex": ["C 2.103 1.629 -2.115", "Si 1.473 0.268 -1.020", "C 2.729 -0.261 0.245", "C 0.776 -1.155 -1.984", "O 0.166 0.930 -0.148", "Si -0.252 1.649 1.189", "F -0.244 0.684 2.450", "F -1.708 2.266 1.090", "F 0.717 2.852 1.568", "O -0.411 -2.463 1.463", "O -2.611 -1.224 0.780", "O -2.640 0.207 -1.406", "O -3.397 0.017 2.937", "H 2.442 2.491 -1.518", "H 2.955 1.272 -2.717", "H 1.317 1.974 -2.807", "H 2.310 -1.018 0.927", "H 3.070 0.598 0.847", "H 3.611 -0.699 -0.252", "H -0.002 -0.815 -2.686", "H 0.336 -1.908 -1.312", "H 1.576 -1.639 -2.568", "H 0.235 -1.778 1.682", "H -3.251 -1.937 0.643", "H -1.253 -1.958 1.195", "H -1.757 0.602 -1.440", "H -2.626 -0.354 -0.556", "H -3.082 -0.462 2.095", "H -2.583 0.231 3.417"], "held point 1": ["C -2.347 -0.962 1.331", "Si -0.578 -1.185 0.807", "C 0.265 -2.567 1.716", "C -0.404 -1.341 -1.034", "O 0.249 0.234 1.253", "Si 0.224 1.557 2.106", "F 1.140 2.699 1.498", "F -1.227 2.166 2.320", "F 0.791 1.313 3.575", "O 2.899 0.415 -0.445", "O 0.720 0.445 -4.021", "O -1.015 2.479 -0.888", "O 1.311 1.874 -1.918", "H -2.425 -0.798 2.418", "H -2.932 -1.863 1.080", "H -2.808 -0.103 0.816", "H -0.213 -3.531 1.475", "H 1.328 -2.632 1.435", "H 0.203 -2.417 2.806", "H 0.655 -1.386 -1.332", "H -0.874 -0.489 -1.550", "H -0.898 -2.265 -1.378", "H 2.288 0.997 -1.015", "H 0.280 -0.335 -3.653", "H 0.956 1.010 -3.206", "H 1.752 2.694 -2.184", "H -1.547 1.675 -0.975", "H -0.111 2.237 -1.287", "H 2.316 0.078 0.251"], "intermediate 1": ["C -1.331 -2.065 0.373", "Si -1.439 -0.246 -0.031", "C -1.262 0.781 1.519", "C -3.050 0.117 -0.901", "O -0.159 0.078 -1.043", "Si 0.653 1.353 -1.678", "F 2.062 0.380 -1.903", "F 0.594 1.544 -3.311", "F -0.681 2.424 -1.540", "O 2.258 -2.055 -0.721", "O 2.182 -1.206 1.893", "O 1.592 2.381 -0.742", "O 3.022 1.434 1.480", "H -0.399 -2.299 0.912", "H -1.355 -2.674 -0.547", "H -2.178 -2.375 1.007", "H -0.300 0.574 2.016", "H -1.305 1.858 1.292", "H -2.070 0.550 2.233", "H -3.152 1.190 -1.126", "H -3.904 -0.185 -0.271", "H -3.118 -0.440 -1.850", "H 2.124 -1.198 -1.183", "H 1.252 -1.200 2.168", "H 2.171 -1.563 0.971", "H 1.102 3.153 -0.423", "H 2.530 1.740 0.688", "H 2.707 0.515 1.633", "H 1.456 -2.565 -0.913"], "saddle 1": ["C -0.255 1.196 -1.835", "Si -0.824 0.958 -0.071", "C -0.918 2.588 0.841", "C -2.523 0.175 -0.082", "O 0.182 -0.098 0.735", "Si 1.740 0.056 1.426", "F 2.053 1.381 0.437", "F 3.407 0.000 1.697", "F 1.743 -1.601 1.678", "O 0.585 -2.745 -1.825", "O 2.568 -0.947 -1.080", "O -0.741 -2.672 0.569", "O 1.375 0.723 2.920", "H -0.191 0.226 -2.355", "H -0.972 1.827 -2.388", "H 0.734 1.677 -1.882", "H -1.662 3.249 0.365", "H 0.051 3.110 0.846", "H -1.228 2.431 1.888", "H -2.856 -0.075 0.939", "H -3.257 0.875 -0.515", "H -2.544 -0.746 -0.686", "H 0.942 -3.632 -1.981", "H 2.347 -0.106 -1.506", "H 0.064 -2.819 -0.986", "H -1.697 -2.583 0.444", "H -0.413 -1.749 0.729", "H 1.864 -1.571 -1.376", "H 0.430 0.872 3.057"], "intermediate 2": ["C 1.575 -1.439 -1.011", "Si 0.121 -1.437 0.172", "C -0.971 -2.920 -0.179", "C 0.764 -1.542 1.929", "O -0.740 -0.046 0.076", "Si -1.577 0.897 -1.063", "F -1.269 -0.209 -2.332", "F -2.237 1.954 -2.246", "F -3.102 0.232 -0.750", "O -0.052 2.382 2.175", "O -1.680 2.188 0.102", "O 1.929 2.062 0.355", "O 0.209 1.698 -1.655", "H 2.152 -2.374 -0.908", "H 2.257 -0.599 -0.803", "H 1.241 -1.359 -2.057", "H -0.415 -3.862 -0.031", "H -1.843 -2.933 0.496", "H -1.344 -2.904 -1.215", "H 1.413 -0.681 2.161", "H -0.068 -1.543 2.654", "H 1.352 -2.462 2.086", "H 1.296 2.203 1.108", "H -2.063 2.995 -0.265", "H -0.156 1.576 2.702", "H 0.867 1.825 -0.910", "H 2.419 2.893 0.272", "H -0.716 2.295 1.429", "H 0.640 1.107 -2.292"], "saddle 2": ["C 1.353 2.166 -0.752", "Si 1.311 0.308 -0.528", "C 0.956 -0.492 -2.179", "C 2.940 -0.274 0.174", "O 0.068 0.040 0.555", "Si -0.631 -1.460 1.275", "F -1.296 -2.904 1.942", "F 0.488 -1.381 2.582", "F 0.496 -2.406 0.398", "O -1.667 1.659 1.026", "O -1.808 -1.501 -0.041", "O -2.996 0.648 -1.020", "O -1.781 -0.469 2.267", "H 1.526 2.681 0.207", "H 2.163 2.454 -1.443", "H 0.404 2.540 -1.172", "H -0.023 -0.164 -2.567", "H 1.725 -0.199 -2.915", "H 0.947 -1.590 -2.110", "H 3.130 0.189 1.156", "H 3.768 0.008 -0.499", "H 2.957 -1.367 0.300", "H -1.924 0.884 1.691", "H -2.271 1.505 0.239", "H -2.591 0.857 -1.876", "H -2.553 -0.203 -0.716", "H -0.774 1.074 0.728", "H -2.453 -2.206 0.100", "H -1.464 -0.395 3.178"], "intermediate 3": ["C 1.641 -1.216 -1.039", "Si 0.275 -1.353 0.219", "C -0.933 -2.716 -0.162", "C 1.009 -1.612 1.916", "O -0.576 0.121 0.322", "Si -1.654 1.132 -1.027", "F -2.678 2.041 -2.040", "F -1.866 2.234 0.247", "F -2.989 0.230 -0.441", "O 1.389 3.180 0.263", "O -1.296 -0.091 -2.190", "O 0.329 1.713 2.269", "O -0.207 2.002 -1.480", "H 1.252 -1.109 -2.062", "H 2.273 -2.120 -1.002", "H 2.282 -0.347 -0.818", "H -1.764 -2.711 0.562", "H -1.353 -2.638 -1.174", "H -0.419 -3.690 -0.079", "H 1.764 -0.845 2.155", "H 0.235 -1.590 2.700", "H 1.506 -2.596 1.957", "H 0.783 2.331 1.638", "H -1.990 -0.759 -2.240", "H 1.169 4.124 0.259", "H -0.295 0.710 1.083", "H 1.044 1.274 2.754", "H 0.784 2.763 -0.422", "H 0.286 1.538 -2.170"], "saddle 3": ["C 0.152 -1.061 1.861", "Si -1.184 -0.780 0.584", "C -2.633 0.131 1.322", "C -1.725 -2.431 -0.111", "O -0.610 0.163 -0.678", "Si 0.707 2.415 -0.447", "F -0.736 2.953 -1.139", "F -0.102 2.373 1.033", "F 1.168 1.881 -1.972", "O 2.938 -0.807 -0.913", "O 1.935 1.408 0.204", "O 0.802 -1.363 -2.500", "O 1.499 3.898 -0.356", "H -0.215 -1.737 2.652", "H 1.040 -1.526 1.404", "H 0.465 -0.119 2.338", "H -3.429 0.278 0.573", "H -3.060 -0.441 2.163", "H -2.326 1.119 1.698", "H -2.155 -3.060 0.686", "H -0.875 -2.978 -0.550", "H -2.491 -2.304 -0.894", "H 2.985 -1.459 -0.198", "H 2.568 0.015 -0.486", "H 1.643 -1.221 -1.994", "H -0.130 -0.326 -1.386", "H 0.950 -0.937 -3.358", "H 1.842 1.275 1.157", "H 0.979 4.641 -0.691"], "the products' complex": ["C -2.793 0.643 0.684", "Si -0.993 0.801 1.144", "C -0.053 1.806 -0.119", "C -0.791 1.557 2.840", "O -0.403 -0.772 1.170", "Si 1.727 -1.104 -2.546", "F 1.828 0.268 -3.567", "F 2.499 -1.984 -3.707", "F 1.720 -2.484 -1.541", "O 0.073 -1.020 -2.592", "O -1.352 -2.490 -0.710", "O 2.297 -0.935 1.224", "O 2.679 -0.333 -1.391", "H -3.277 1.634 0.676", "H -2.910 0.200 -0.318", "H -3.332 0.008 1.406", "H -0.450 2.834 -0.162", "H 1.017 1.867 0.141", "H -0.136 1.362 -1.123", "H -1.179 2.590 2.855", "H 0.273 1.592 3.129", "H -1.334 0.977 3.603", "H 0.584 -0.864 1.230", "H -2.300 -2.308 -0.795", "H -1.044 -1.897 0.021", "H 2.663 -0.213 1.756", "H -0.404 -1.630 -1.985", "H 2.496 -0.693 0.284", "H 2.893 0.586 -1.608"]}, "run_times": ["search by a learned potential (OrbMol-v2) plus a model of solvation (29 atoms): 850 s on 32 vCPUs (AMD EPYC).", "convergence of saddles, with the descents to their ends, by B3LYP-D4 in C-PCM water, in PySCF, 8 runs (29 atoms): 542 to 1,154 s each on 8 vCPUs (AMD EPYC).", "relaxation of the lowest candidates by B3LYP-D4 in C-PCM water, in PySCF, 7 runs (18 to 29 atoms): 199 to 586 s each on 8 vCPUs (AMD EPYC, Intel Xeon).", "vibrations by B3LYP-D4 in C-PCM water, in PySCF, 9 runs (29 atoms): 431 to 784 s each on 32 vCPUs (AMD EPYC, Intel Xeon).", "def2-TZVPD single points in PySCF, in four functionals in SMD water, and in ωB97M-V also in C-PCM and a vacuum, 13 runs (29 atoms): 534 to 817 s each on 8 vCPUs (AMD EPYC, Intel Xeon).", "search by a learned potential (OrbMol-v2) plus a model of solvation, 3 runs (11 to 18 atoms): 20 to 298 s each on 16 vCPUs (AMD EPYC, Intel Xeon).", "vibrations by B3LYP-D4 in C-PCM water, in PySCF (18 atoms): 258 s on 16 vCPUs (AMD EPYC).", "relaxation of the lowest candidates by B3LYP-D4 in C-PCM water, in PySCF, 4 runs (3 to 15 atoms): 16 to 108 s each on 4 vCPUs (AMD EPYC).", "vibrations by B3LYP-D4 in C-PCM water, in PySCF, 4 runs (3 to 15 atoms): 7 to 264 s each on 4 vCPUs (AMD EPYC).", "search by a learned potential (OrbMol-v2) plus a model of solvation, 2 runs (3 to 6 atoms): 10 to 93 s each on 4 vCPUs (AMD EPYC).", "def2-TZVPD single points in PySCF, in four functionals in SMD water, and in ωB97M-V also in C-PCM and a vacuum, 5 runs (3 to 18 atoms): 18 to 209 s each on 4 vCPUs (AMD EPYC)."]}